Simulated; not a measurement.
{"material": "amorphous SiO₂/largely crystalline HfO₂ with an oxide layer of 75% Zr and 25% Pm", "family": "dipole layers between amorphous silica and largely crystalline hafnia", "design": {"dopant": "Zr", "codopant": "Pm", "share": 25}, "added_cations_1e14_per_cm2": {"Pm": 1.81, "Zr": 5.44}, "method": "Learned potentials made this structure. NEP89 quenched the two films, and PET-MAD relaxed them, and then, with every mass set to 25 u, melted the middle of the stack at 5000 K, held it at 3200 K for 4.5 ps, cooled it to 1400 K in 9 ps and then to 100 K, and relaxed it. r²SCAN in our DFT code at 500 eV (PAW, Γ point, dipole correction) then relaxed it for up to 12 steps, towards 0.12 eV/Å. Atoms tagged 0 stayed where the potentials put them, and those tagged 2 moved as one body. The undoped stacks' and crystalline oxides' values were calculated beforehand in our DFT code, with the same PAW files. A threshold shift is the vacuum step of a blank, which is the same stack with a layer of HfO₂, less this stack's. The learned potential is poor for open 4f shells, so it melted La in place of Pm, and only the DFT relaxation tells the two apart. There Pm is trivalent, with its 4f electrons held in the core, so their levels are left out of the gap.", "check_against_measurements": "This method missed its check: for six elements, differences between mean shifts were 0.32 V off, where 0.25 was allowed and predicting no change gives 0.44. That supports a large change's direction, and not its size. The other quantities are unchecked. No measured shift was compared for Pm. No measured shift was compared for Zr.", "limits": "There is no silicon channel, gate metal or fixed charge, and the layer was put at the interface by hand. The potentials have no explicit long-range electrostatics. PET-MAD's energies favour large dipoles more than r²SCAN's do, so it probably exaggerates differences between layers. The slab's free faces can set its gap. The melt's height is fixed by an assumed volume for each oxide, which the added thickness mostly repeats.", "note": "This is one small glass. Its step scatters from glass to glass by 0.6 to 1.2 V, depending on the layer, so only the mean of many is a prediction. A state's shares are as our DFT code divides it among the atoms, and another division would give other shares.", "caution": "Some of these results are doubtful; see the notes after them.", "zero_of_the_shifts": "The blank only adds HfO₂ to HfO₂, which should shift nothing, yet its vacuum step lies 0.26 ± 0.05 V from that of the stack with no layer, for an unknown cause. So the zero of these shifts is unsure by about that much, and those from the blank were mostly more negative than the measured ones. This layer's mean shift is negative from the blank and positive from the stack with no layer, so the calculation doesn't show which way it moves a threshold.", "threshold_shift_of_all_cells_V": {"mean": -0.224, "standard_error": 0.069, "cells": 126, "mean_from_the_stack_with_no_layer": 0.037}, "r2SCAN": {"vacuum_step_hafnia_less_silica_eV": -1.129, "slab_gap_eV": 3.807, "highest_filled_state_shares": {"Si": 0.0, "O": 0.96, "Hf": 0.04, "Zr": 0.0, "Pm": 0.0}, "lowest_empty_state_shares": {"Si": 0.01, "O": 0.36, "Hf": 0.17, "Zr": 0.43, "Pm": 0.03}, "threshold_shift_V": -0.724, "largest_force_left_eV_per_angstrom": 0.105, "dopants": {"Pm": {"effective_coordination_number": 4.93, "oxygen_bond_angstrom": 2.354, "share_of_its_oxygens_on_Si": 0.45, "share_of_its_oxygens_on_Hf": 0.27}, "Zr": {"effective_coordination_number": 5.48, "oxygen_bond_angstrom": 2.102, "share_of_its_oxygens_on_Si": 0.25, "share_of_its_oxygens_on_Hf": 0.58}}, "Si_O_Si_bridges": 44, "oxygens_on_one_Si": 8, "O_O_bonds": 0}, "structure_from_the_learned_potentials": {"cell_angstrom": [10.5, 10.5, 29.0], "elements": "Si Si Si O O O O O Si O O O O O O O O O Si O Si O O O Si O O O O O Si O Si O O Si Si O Si Si Si O O O Si O O O Si O O Si O Si Si O O O O O O O O Si O O O Si Si O Si Si Hf O O Hf Hf O Hf O O O O O O Hf O Hf O Hf Hf O O Hf Hf O O O O Hf O O Hf O O O O Hf Hf Hf O Hf O O O O O Hf O O O O O Hf O Hf Hf O Hf O O O Hf O Hf O O O O O Hf O O O O O O Zr O O O O Zr Zr Pm O O Zr Pm O O O Zr Zr O O O", "tags": "10100011001001011011010010101011010110001111011001101101000110010101100012212221222112122222121212221112112111221111212111212122111122222121112111111111111111111111111", "positions_angstrom": [[5.807, 7.94, 11.319], [5.356, 6.507, 5.894], [5.503, 1.676, 9.21], [4.18, 5.397, 5.733], [1.628, 4.806, 5.662], [1.114, 8.47, 7.828], [4.931, 2.578, 10.397], [4.19, 5.855, 13.447], [8.049, 5.33, 6.106], [6.78, 2.412, 8.559], [0.75, 4.034, 18.282], [6.089, 2.103, 6.042], [2.906, 4.525, 7.957], [5.242, 9.592, 17.746], [0.042, 10.028, 6.03], [8.657, 3.305, 11.654], [6.399, 6.716, 12.167], [6.75, 5.894, 5.301], [3.063, 5.539, 9.244], [6.773, 9.169, 11.756], [1.043, 8.726, 6.236], [5.69, 7.838, 9.725], [2.514, 9.02, 5.677], [9.442, 9.755, 8.362], [0.356, 1.808, 9.552], [4.476, 9.098, 7.58], [1.402, 7.358, 12.207], [7.927, 3.803, 6.614], [2.287, 9.878, 12.343], [8.487, 1.21, 6.811], [9.49, 4.272, 10.665], [1.704, 1.433, 10.304], [0.017, 8.71, 8.986], [10.087, 5.489, 11.523], [3.513, 2.834, 6.02], [4.616, 3.839, 11.337], [8.89, 1.687, 11.787], [0.571, 7.324, 5.576], [4.574, 1.642, 6.394], [4.758, 7.742, 8.414], [3.834, 9.478, 12.749], [9.543, 1.16, 10.391], [5.944, 0.327, 9.986], [4.802, 0.289, 12.424], [0.358, 5.767, 6.015], [0.134, 3.399, 9.897], [0.706, 9.172, 10.37], [5.62, 6.753, 7.477], [9.351, 6.058, 8.54], [1.814, 5.635, 10.267], [8.649, 4.96, 9.493], [4.083, 9.208, 6.0], [4.264, 5.042, 10.265], [1.15, 5.827, 11.75], [9.804, 0.37, 7.234], [9.699, 7.377, 9.374], [4.896, 7.964, 5.275], [0.142, 5.61, 7.635], [4.504, 1.344, 7.998], [7.359, 1.184, 12.109], [3.502, 3.36, 12.393], [0.369, 1.413, 7.938], [4.37, 0.25, 5.576], [5.739, 5.618, 13.157], [9.456, 5.36, 5.279], [1.556, 4.824, 12.938], [3.315, 7.041, 8.581], [0.984, 8.891, 11.938], [6.218, 0.171, 11.57], [8.207, 6.273, 7.426], [3.06, 4.377, 6.334], [7.349, 2.369, 7.023], [5.04, 4.679, 19.86], [9.892, 5.193, 23.669], [6.395, 8.0, 23.724], [8.684, 10.442, 19.52], [1.146, 9.151, 23.293], [9.894, 10.442, 23.67], [8.143, 3.9, 23.298], [6.368, 0.721, 19.919], [1.144, 7.681, 21.903], [1.142, 5.156, 21.711], [2.893, 5.193, 23.664], [9.278, 3.335, 15.762], [6.488, 3.653, 16.973], [2.894, 1.317, 22.194], [0.847, 8.826, 15.799], [8.146, 9.15, 23.298], [6.391, 2.75, 23.725], [6.393, 1.314, 22.2], [1.143, 3.901, 23.292], [8.141, 2.429, 21.911], [8.649, 8.917, 15.889], [2.895, 6.567, 22.194], [7.785, 7.045, 15.633], [4.652, 10.406, 21.712], [9.417, 6.625, 14.624], [2.895, 8.003, 23.72], [4.649, 5.157, 21.713], [4.644, 3.9, 23.295], [6.422, 6.28, 20.07], [3.356, 4.0, 16.888], [1.174, 8.009, 19.63], [8.144, 7.68, 21.908], [0.222, 0.901, 15.876], [2.168, 2.642, 14.916], [8.143, 5.153, 21.714], [5.23, 5.176, 16.487], [0.264, 6.879, 16.036], [1.318, 10.235, 17.247], [4.646, 7.681, 21.906], [9.892, 1.314, 22.197], [9.856, 7.025, 20.001], [6.742, 6.368, 17.248], [4.754, 3.575, 14.967], [6.501, 3.447, 19.73], [8.143, 10.404, 21.715], [6.488, 2.146, 18.304], [6.393, 5.191, 23.672], [10.006, 1.493, 20.046], [2.832, 1.228, 20.139], [1.298, 5.131, 15.778], [1.142, 10.406, 21.71], [1.361, 2.563, 19.62], [9.897, 8.002, 23.721], [8.035, 6.898, 18.966], [4.647, 9.151, 23.295], [1.142, 2.43, 21.903], [2.412, 5.319, 18.273], [6.145, 8.468, 15.527], [5.813, 1.254, 16.091], [9.168, 6.642, 17.219], [6.395, 6.564, 22.198], [4.644, 2.431, 21.905], [9.893, 6.565, 22.196], [6.394, 10.441, 23.673], [2.895, 10.443, 23.663], [10.453, 9.611, 18.76], [2.892, 2.753, 23.718], [2.983, 3.936, 19.706], [4.354, 0.036, 19.407], [2.641, 9.361, 18.777], [9.894, 2.752, 23.722], [3.793, 6.669, 16.026], [10.307, 9.323, 12.918], [1.581, 1.721, 17.791], [9.855, 1.455, 13.066], [9.736, 10.195, 14.643], [8.056, 0.89, 17.86], [7.931, 0.57, 14.887], [3.125, 0.069, 16.327], [3.853, 9.106, 14.274], [3.87, 2.039, 16.276], [7.027, 10.067, 16.491], [1.798, 1.881, 12.47], [5.914, 4.227, 12.29], [7.766, 8.8, 18.77], [2.919, 4.599, 14.428], [7.272, 2.81, 14.765], [4.468, 5.69, 18.304], [4.286, 8.282, 11.778], [4.51, 1.741, 18.271], [4.202, 8.635, 16.151], [0.566, 3.094, 16.344], [1.292, 7.007, 17.894], [6.555, 5.59, 14.605], [2.616, 6.64, 20.039]]}, "structure_after_r2SCAN": {"cell_angstrom": [10.5, 10.5, 29.0], "elements": "Si Si Si O O O O O Si O O O O O O O O O Si O Si O O O Si O O O O O Si O Si O O Si Si O Si Si Si O O O Si O O O Si O O Si O Si Si O O O O O O O O Si O O O Si Si O Si Si Hf O O Hf Hf O Hf O O O O O O Hf O Hf O Hf Hf O O Hf Hf O O O O Hf O O Hf O O O O Hf Hf Hf O Hf O O O O O Hf O O O O O Hf O Hf Hf O Hf O O O Hf O Hf O O O O O Hf O O O O O O Zr O O O O Zr Zr Pm O O Zr Pm O O O Zr Zr O O O", "tags": "10100011001001011011010010101011010110001111011001101101000110010101100012212221222112122222121212221112112111221111212111212122111122222121112111111111111111111111111", "positions_angstrom": [[5.88, 7.954, 11.253], [5.356, 6.507, 5.894], [5.514, 1.657, 9.2], [4.18, 5.397, 5.733], [1.628, 4.806, 5.662], [1.114, 8.47, 7.828], [4.887, 2.544, 10.362], [4.317, 5.858, 13.353], [8.049, 5.33, 6.106], [6.78, 2.412, 8.559], [0.864, 4.078, 18.099], [6.089, 2.103, 6.042], [2.906, 4.525, 7.957], [5.395, 9.645, 17.575], [0.042, 10.028, 6.03], [8.699, 3.328, 11.674], [6.494, 6.697, 12.024], [6.75, 5.894, 5.301], [3.062, 5.541, 9.23], [6.844, 9.17, 11.731], [1.043, 8.726, 6.236], [5.752, 7.873, 9.667], [2.514, 9.02, 5.677], [9.442, 9.755, 8.362], [0.352, 1.852, 9.532], [4.476, 9.098, 7.58], [1.481, 7.391, 12.141], [7.927, 3.803, 6.614], [2.345, 9.919, 12.282], [8.487, 1.21, 6.811], [9.501, 4.308, 10.668], [1.682, 1.496, 10.318], [0.017, 8.71, 8.986], [10.102, 5.531, 11.515], [3.513, 2.834, 6.02], [4.628, 3.825, 11.281], [8.955, 1.712, 11.73], [0.571, 7.324, 5.576], [4.574, 1.642, 6.394], [4.758, 7.742, 8.414], [3.885, 9.46, 12.685], [9.507, 1.202, 10.296], [5.984, 0.324, 9.981], [4.88, 0.269, 12.432], [0.358, 5.767, 6.015], [0.113, 3.443, 9.853], [0.761, 9.206, 10.319], [5.62, 6.753, 7.477], [9.351, 6.058, 8.54], [1.795, 5.641, 10.216], [8.632, 4.987, 9.509], [4.083, 9.208, 6.0], [4.262, 5.042, 10.242], [1.17, 5.859, 11.707], [9.804, 0.37, 7.234], [9.708, 7.377, 9.375], [4.896, 7.964, 5.275], [0.142, 5.61, 7.635], [4.504, 1.344, 7.998], [7.43, 1.197, 12.082], [3.532, 3.356, 12.36], [0.369, 1.413, 7.938], [4.37, 0.25, 5.576], [5.854, 5.597, 13.018], [9.456, 5.36, 5.279], [1.621, 4.866, 12.872], [3.315, 7.041, 8.581], [1.043, 8.915, 11.875], [6.289, 0.173, 11.558], [8.207, 6.273, 7.426], [3.06, 4.377, 6.334], [7.349, 2.369, 7.023], [5.184, 4.695, 19.648], [10.041, 5.218, 23.442], [6.544, 8.024, 23.498], [8.817, 10.47, 19.312], [1.295, 9.176, 23.067], [10.043, 10.468, 23.444], [8.292, 3.925, 23.071], [6.524, 0.753, 19.718], [1.293, 7.706, 21.676], [1.291, 5.181, 21.484], [3.042, 5.218, 23.438], [9.331, 3.355, 15.592], [6.621, 3.685, 16.783], [3.043, 1.342, 21.968], [0.936, 8.906, 15.629], [8.295, 9.175, 23.071], [6.54, 2.775, 23.499], [6.542, 1.339, 21.973], [1.292, 3.926, 23.066], [8.29, 2.454, 21.685], [8.731, 8.965, 15.718], [3.044, 6.592, 21.968], [7.923, 7.079, 15.443], [4.801, 10.431, 21.486], [9.554, 6.71, 14.424], [3.044, 8.028, 23.494], [4.798, 5.182, 21.486], [4.793, 3.925, 23.068], [6.561, 6.301, 19.852], [3.481, 4.048, 16.656], [1.311, 8.04, 19.421], [8.294, 7.705, 21.682], [0.319, 0.966, 15.739], [2.257, 2.648, 14.764], [8.292, 5.178, 21.488], [5.372, 5.206, 16.29], [0.407, 6.931, 15.834], [1.452, 10.303, 17.069], [4.796, 7.706, 21.68], [10.041, 1.339, 21.971], [10.004, 7.05, 19.783], [6.882, 6.39, 17.06], [4.892, 3.571, 14.8], [6.657, 3.471, 19.543], [8.292, 10.429, 21.488], [6.64, 2.182, 18.117], [6.542, 5.216, 23.445], [10.148, 1.523, 19.821], [2.97, 1.251, 19.917], [1.39, 5.152, 15.634], [1.291, 10.431, 21.484], [1.51, 2.62, 19.415], [10.046, 8.027, 23.494], [8.174, 6.912, 18.755], [4.797, 9.176, 23.069], [1.291, 2.454, 21.677], [2.548, 5.364, 18.044], [6.233, 8.472, 15.365], [5.925, 1.3, 15.917], [9.308, 6.683, 16.999], [6.544, 6.589, 21.972], [4.794, 2.456, 21.679], [10.042, 6.59, 21.97], [6.543, 10.466, 23.447], [3.044, 10.468, 23.437], [10.608, 9.646, 18.571], [3.041, 2.778, 23.492], [3.12, 3.97, 19.482], [4.5, 0.075, 19.215], [2.806, 9.376, 18.538], [10.043, 2.777, 23.496], [3.862, 6.673, 15.907], [10.335, 9.322, 12.815], [1.765, 1.788, 17.578], [10.023, 1.46, 12.921], [9.831, 10.249, 14.519], [8.186, 0.904, 17.657], [8.041, 0.642, 14.729], [3.262, 0.101, 16.142], [3.853, 9.007, 14.181], [3.972, 2.064, 16.126], [7.122, 10.104, 16.294], [1.89, 1.833, 12.456], [5.974, 4.197, 12.166], [7.924, 8.813, 18.575], [3.027, 4.594, 14.3], [7.312, 2.832, 14.66], [4.615, 5.689, 18.1], [4.352, 8.291, 11.694], [4.662, 1.799, 18.097], [4.303, 8.631, 16.054], [0.619, 3.134, 16.168], [1.416, 7.051, 17.685], [6.712, 5.567, 14.432], [2.766, 6.676, 19.81]]}, "notes_on_the_results": {"known_limit": "Where our DFT code holds a lanthanide's 4f shell in the core, it uses pslibrary's PAW files with an added f projector. That projector was set by agreement with VASP, so a repeat in VASP isn't wholly independent. "}, "run_times": ["melt and quench of 2 cells with the learned potential PET-MAD, 64 runs (167 atoms): 2,367 to 5,759 s each on 4 vCPUs (AMD EPYC, Intel Xeon).", "r²SCAN relaxation in our DFT code, 127 runs (167 atoms): 127 to 958 s each on 16 vCPUs (AMD EPYC, Intel Xeon).", "HSE06 single point in our DFT code, 4 runs (167 atoms): 510 to 1,216 s each on 16 vCPUs (AMD EPYC, Intel Xeon)."]}